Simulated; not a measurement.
{"step": "CHNH* → HCN* + H*", "face": "θ-CuAl₂(101)", "about": "Part of a network of reactions for the thermal atomic layer deposition of CuAl2 on itself. The slab was cut from the crystal at rev-vdW-DF2's lattice (a = 6.044, c = 4.870 Å), and is 6.3 Å thick, with its lowest 42% of atoms held and Al and Cu outermost. In rev-vdW-DF2 its surface energy is 20% above that of the lowest face that was tried, (001), at chemical potentials midway between those of the film's equilibria with its two neighbouring solids. In rev-vdW-DF2's tests of this slab with Cl, CO and an adatom, a finer k-mesh than the energies' moved an energy of adsorption by up to 0.03 eV (2.5%), a wider cell (where the site was the same) by 0.01 eV (1.1%), and more held layers by 0.11 eV (10.4%), where the percentages are of those energies' mean size. By rev-vdW-DF2's static energies this ending would take up more Al even at the film's Al-poor limit, so a lone fragment here binds to a face that would probably be partly covered. The film is taken to be this form of the crystal, though it may grow in another, or be amorphous.", "method": "Plane-wave PAW DFT in our DFT code. rev-vdW-DF2 made the structures and vibrations, from starts that learned potentials proposed, and r²SCAN+rVV10, optB88-vdW and RPBE are single points on those structures. optB88-vdW is close kin to rev-vdW-DF2, so their agreement shows little, and RPBE has no dispersion, so it binds large fragments too weakly. A star marks what is adsorbed. Each fragment is alone in its cell on a clean face, where a film that grows is crowded and rough. Energies are electronic, with no zero-point energy unless they say so. The slab is Al48Cu24, with its lowest 30 atoms held, in a cell of 1.41 nm² by 22.5 Å, with a dipole correction. Its k-mesh is 2×2 shifted for structures and 3×3 shifted for energies, which are extrapolated from a Gaussian smearing of 0.2 eV. Each energy had a search for lower electronic states. rev-vdW-DF2's also tested for a magnet, and the other methods have spin only where it found one. Wavenumbers are with the slab held still, so by the reduced mass the stretch of a bond to one of its atoms is too low, by up to about half where that atom is much the lighter. Reactants and products are each at their lowest found, and apart, from runs that aren't among those timed here. Atoms count as bonded within 1.22 times the sum of their covalent radii plus 0.1 Å, and hollows of different stacking aren't told apart.", "search": "The learned potential PET-MAD began 18 scans and 40 guesses with the bonds half made, and refined the lowest, which it also tried at 24 other places. Another learned potential climbed from 32 copies of the lowest tops. DFT tried 4 of the lowest paths, and a lower one may exist. Moves between sites and conformers are taken to be faster than the step. One calculator jumped between all these structures, which is the likely cause of any warning on its trajectory's energy.", "known_errors": ["Against 15 barriers of small molecules on Ru, Rh, Ir and NiAl, derived from measurements (three are those of functionals that match molecular beams, one of them RPBE), the mean absolute error was 0.41 eV (46% of the mean size) in rev-vdW-DF2, 0.50 (55%) in r²SCAN+rVV10, 0.35 (39%) in optB88-vdW and 0.16 (18%) in RPBE. On average rev-vdW-DF2 put the 7 from the gas 0.56 eV (77%) too low, the 5 splittings on the surface 0.29 eV (31%) too low and the 3 recombinations 0.28 eV (22%) too high. In rev-vdW-DF2, 29 differences between them of over 0.2 eV (0.87 on average) were 58% off, and 86% had the right sign. So rev-vdW-DF2 missed our pass mark (0.2 eV and 25%, with differences under 50% off and 85% right in sign). RPBE met it. Trends between faces are barely tested. No measured case had a halogen, a precursor or a large ligand, or was on Mo or a silicide.", "A random 162 steps were searched again on PET-MAD alone, about three times as hard and from another seed. In rev-vdW-DF2 its top was over 0.1 eV lower (about 14% of a typical barrier) in 24, and that much higher in 11. Only 10 of the lower ones were converged saddles that lead to the products, and those were at most 0.5 eV lower.", "As a test of the program alone, VASP made r²SCAN+rVV10 single points on the same structures for 1099 steps of smaller fragments without spin. Its barriers differed from our DFT code's by a mean 0.004 eV (0.6% of their mean size), and by at most 0.03."], "outcome": "The top is a saddle that was converged on DFT's forces, with a negative curvature along its mode. DFT relaxations from its two sides gave the structures before and after it. Those could stop at 0.05 eV/Å, so either may be a shelf and no true minimum.", "top_above_the_reactants_eV": {"rev-vdW-DF2": 1.32, "r²SCAN+rVV10": 1.39, "optB88-vdW": 1.32, "RPBE": 1.38, "range": "0.07 eV, 5% of their mean size (0.07 eV without RPBE)"}, "reaction_energy_eV": {"rev-vdW-DF2": 0.07, "r²SCAN+rVV10": 0.15, "optB88-vdW": 0.03, "RPBE": 0.34, "range": "0.31 eV, 210% of their mean size (0.12 eV without RPBE)", "signs": "too near zero to tell"}, "rates": {"about": "By transition-state theory, at kT/h over the highest in free energy of the top and the two sides, with no tunnelling, diffusion or count of equivalent paths. Where two fragments meet, a constant is per site, and is to be multiplied by both coverages. The adsorbate's atoms vibrate harmonically on a rigid slab, with imaginary modes and those under 50 cm⁻¹ raised to that, which understates the entropy of what is loosely bound.", "°C": [200, 300, 400], "forward": {"rev-vdW-DF2_zero_point_change_to_the_top_eV": -0.22, "rev-vdW-DF2_prefactor_over_the_top_at_300_°C_per_s": "7.4e+12", "log10_rate_constant_per_s": {"rev-vdW-DF2": [1.1, 3.2, 4.7], "r²SCAN+rVV10": [0.3, 2.6, 4.2], "optB88-vdW": [1.1, 3.2, 4.7], "RPBE": [0.4, 2.6, 4.2], "range": [0.8, 0.6, 0.5], "range_without_RPBE": [0.8, 0.6, 0.5]}}, "backward": {"rev-vdW-DF2_zero_point_change_to_the_top_eV": -0.05, "rev-vdW-DF2_prefactor_over_the_top_at_300_°C_per_s": "1.3e+13", "log10_rate_constant_per_s": {"rev-vdW-DF2": [0.2, 2.5, 4.1], "r²SCAN+rVV10": [0.4, 2.6, 4.2], "optB88-vdW": [-0.1, 2.3, 3.9], "RPBE": [2.4, 4.3, 5.7], "range": [2.5, 2.0, 1.8], "range_without_RPBE": [0.5, 0.3, 0.3]}}}, "in_rev-vdW-DF2": {"apart": {"CHNH*": "C to 1 Al and 1 Cu; N to 1 Al and 1 Cu", "HCN*": "C to 1 Al and 1 Cu; N to 3 Al", "H*": "H to 1 Al and 1 Cu"}, "along_the_path": {"before": {"eV_against_the_top_on_the_structures_mesh": -1.22, "parting_N3–H4_Å": 1.03, "bonded": "C to 1 Al and 1 Cu; N to 1 Al and 1 Cu"}, "top": {"eV_against_the_top_on_the_structures_mesh": 0.0, "parting_N3–H4_Å": 1.59, "bonded": "C to 1 Al and 1 Cu; N to 1 Al and 1 Cu; H to 1 Al"}, "after": {"eV_against_the_top_on_the_structures_mesh": -0.69, "parting_N3–H4_Å": 4.33, "bonded": "C to 1 Al and 1 Cu; N to 1 Al and 1 Cu; H to 1 Al and 1 Cu"}}, "at_the_top": {"bonds_to_the_slab_Å": {"C1–Al(s)": [2.05], "C1–Cu(s)": [2.17], "N3–Al(s)": [1.92], "N3–Cu(s)": [2.18], "H4–Al(s)": [1.79]}, "own_bonds_Å": {"C1–H2": 1.1, "C1–N3": 1.31}, "bader_charge_e": -1.77, "bader_charges_e": {"C1": -0.12, "H2": 0.05, "N3": -1.35, "H4": -0.35}, "work_function_eV": {"clean": 4.6, "with_it": 4.55}, "d_band_centre_of_the_bonded_atoms_when_clean_eV": -3.3, "largest_move_of_a_slab_atom_Å": 0.23, "wavenumbers_cm-1": "960i 239 275 362 385 485 711 801 907 1176 1337 2913", "structure_Å": "C1 0.00 0.00 1.31; H2 -0.42 -0.38 2.26; N3 1.26 -0.24 1.03; H4 1.75 -1.75 1.09; Cu(s) 0.03 -1.36 -0.37; Al(s) -1.13 1.04 -0.05; Al(s) 2.19 0.40 -0.52; Al(s) 1.83 -3.17 0.01"}}, "run_times": ["a search for a fragment's poses with the learned potential PET-MAD (76 atoms): 179 s on 16 vCPUs (Intel Xeon).", "a search for a step's saddles with the learned potential PET-MAD (76 atoms): 799 s on 16 vCPUs (AMD EPYC).", "rev-vdW-DF2 search for a saddle and its ends in our DFT code, with the learned potential PET-MAD choosing the steps, 2 runs (76 atoms): 361 to 738 s each on 16 vCPUs (AMD EPYC).", "rev-vdW-DF2 relaxation of a slab in our DFT code (72 atoms): 53 s on 16 vCPUs (Intel Xeon).", "rev-vdW-DF2 single point on a slab in our DFT code, with a search for lower electronic states, 3 runs (72 to 76 atoms): 18 to 276 s each on 16 vCPUs (AMD EPYC, Intel Xeon).", "r²SCAN+rVV10 single point on a slab in our DFT code, with a search for lower electronic states, 2 runs (72 to 76 atoms): 152 to 330 s each on 16 vCPUs (Intel Xeon).", "optB88-vdW single point on a slab in our DFT code, with a search for lower electronic states, 2 runs (72 to 76 atoms): 28 to 36 s each on 16 vCPUs (AMD EPYC).", "RPBE single point on a slab in our DFT code, with a search for lower electronic states, 2 runs (72 to 76 atoms): 21 to 34 s each on 16 vCPUs (AMD EPYC).", "searches for saddles and their ends with a learned potential, and not DFT (76 atoms): 15 s on one shared H100.", "rev-vdW-DF2 force constants of an adsorbate by finite differences in our DFT code (76 atoms): 366 s on 16 vCPUs (Intel Xeon)."]}